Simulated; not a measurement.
{"formula": "Ag5AuTe6", "space_group": "C2/m", "property": "orbital make-up of the electronic states", "method": {"name": "r²SCAN+rVV10, with Löwdin's projections of the states", "program": "our DFT code", "known_error": "In our tests on 61 crystals, our DFT code and VASP agreed within 0.05 eV on a centre and 1 point on a share nine times in ten, but another choice of orbitals often changes a share by 10 to 60% of itself, and typically moves a centre by 0.1 eV, or by 0.3 for an early metal's d and 0.7 for a metal's p."}, "notes": ["Our DFT code projects the states on free atoms' orbitals, made orthogonal by Löwdin's method, and our own script averages over energy, so counts and shares are approximate.", "A shell's centre is the mean energy of the middle 80% of its filled states, over all its element's atoms, and its marks are the means around their 10% and 90% points. Its count includes its share of the bonds, so a formally empty shell has one too.", "Energies are from the Fermi level, and states are counted down to −12 eV, or −17 for Te 5s and Te 5p. A shell may have gaps between its marks, so its centre is a mean and needn't be a level. Weight in a distant band can pull a mark far out, and the centre too.", "Densities of states are of both spins, and are converged to about 5%, except beside narrow peaks and in dips. Those at the Fermi level are averaged over about 0.1 eV, so beside a steep edge they take in its tail.", "The rest of the states lies in shells that aren't named, such as most elements' outer s, or in no orbital, as between the atoms. Most metals' empty p shells aren't projected on, so their neighbours' counts and shares take in part of that weight.", "These states are calculated without spin–orbit coupling, which would split Au 5d and Te 5p."], "caution": "The crystal's structure or ground state is in some doubt; see the notes after the results.", "structure": {"cell": {"a": 7.061, "b": 12.275, "c": 7.151, "beta": 109.8}, "sites": [["Ag", "2a", 0, 0, 0], ["Ag", "4g", 0, 0.3359, 0], ["Ag", "4h", 0, 0.1688, 0.5], ["Au", "2d", 0, 0.5, 0.5], ["Te", "4i", 0.2589, 0, 0.73], ["Te", "8j", 0.2461, 0.3359, 0.7552]], "relaxed_in": "r²SCAN+rVV10", "starting_structure": "a calculated one from the Alexandria database"}, "values": {"filled_shells": {"Ag 4d": {"electrons_per_atom": 9.8, "centre_eV": -4.56, "lower_mark_eV": -5.4, "upper_mark_eV": -3.3}, "Au 5d": {"electrons_per_atom": 9.6, "centre_eV": -4.86, "lower_mark_eV": -5.8, "upper_mark_eV": -3.0}, "Te 5s": {"electrons_per_atom": 1.9, "centre_eV": -11.48, "lower_mark_eV": -12.2, "upper_mark_eV": -7.0}, "Te 5p": {"electrons_per_atom": 4.5, "centre_eV": -3.01, "lower_mark_eV": -5.7, "upper_mark_eV": -0.5}}, "states_at_the_fermi_level_per_eV_per_atom": 0.44, "mean_states_per_eV_per_atom_in_ranges_from_the_fermi_level": {"−1.5 to 0 eV": 0.56, "−0.3 to 0 eV": 0.5, "0 to 0.3 eV": 0.45, "0 to 1.5 eV": 0.36}, "shares_at_the_fermi_level_percent": {"Te 5p": 77, "Ag 4d": 12, "Au 5d": 4, "Te 5s": 1, "the rest": 6}, "states_at_the_fermi_level_per_eV_per_atom_of_its_element": {"Ag 4d": 0.13, "Au 5d": 0.2, "Te 5s": 0.01, "Te 5p": 0.68}}, "ground_state": {"method": "r²SCAN+rVV10", "program": "our DFT code", "energy_above_hull_meV_per_atom": 53, "magnetic_order": "none"}, "notes_on_the_results": {"notes": ["Within 1.5 eV of the Fermi level the density of states, per eV and atom and averaged over about 0.1 eV, is highest (0.62) at the lower end of that range. Within 1.5 eV of the Fermi level it is lowest (0.086) at the upper end of that range.", "The remaining notes are on the crystal's structure and ground state.", "Another structure of this formula, one from Alexandria in space group P-1, lies 6 meV per atom below the crystal."]}, "run_times": {"this_property": ["Our DFT code, r²SCAN+rVV10 single point with density of states (12 atoms, 6×6×6 k-mesh, 1,210-point k-mesh for the density of states): 2.0 min on 16 vCPUs (Intel Xeon)."]}}